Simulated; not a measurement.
{"formula": "Zr5Pb3Te", "space_group": "P6_3/mcm", "property": "plasma frequency and Fermi velocity", "method": {"name": "r²SCAN", "program": "The DFT code and BoltzTraP2 26.3.1", "known_error": "In our tests on 28 metals, its plasma frequencies missed the measured ones by 13% in the median and were mostly too high, most of all in the magnets Fe and FeSn, at 1.7 and 2.6 times the measured."}, "notes": ["BoltzTraP2 interpolated the bands from 768 irreducible k-points. The sums over the Fermi surface are at 300 K, without spin–orbit coupling. The plasma frequency is Drude's, unscreened. All electrons are taken to have one mean free path λ, which isn't calculated. Correlations that make electrons heavier are left out."], "values": {"plasma_frequency_eV": 2.11, "rms_fermi_velocity_1e5_m_per_s": 3.74, "resistivity_times_mean_free_path_1e-16_ohm_m2": 43.6, "lowest_plasma_frequency_eV": 1.82, "highest_plasma_frequency_eV": 2.58, "resistivity_times_mean_free_path_along_best_axis_1e-16_ohm_m2": 30.8, "resistivity_times_mean_free_path_along_worst_axis_1e-16_ohm_m2": 55.0}, "structure": {"cell": {"a": 8.842, "c": 6.193}, "sites": [["Zr", "4d", "1/3", "2/3", 0], ["Zr", "6g", 0.2765, 0, 0.25], ["Pb", "6g", 0.6105, 0, 0.25], ["Te", "2b", 0, 0, 0]], "relaxed_in": "r²SCAN", "starting_structure": "a calculated one from the Materials Project"}, "ground_state": {"method": "r²SCAN", "program": "dft", "energy_above_hull_meV_per_atom": 35, "magnetic_order": "none"}, "notes_on_the_results": {"notes": ["The plasma frequency is 1.82 eV in the ab plane and 2.58 along c, with a root mean square of 2.11. On their own k-mesh, these sums have 0.28 states per eV and atom at the Fermi level.", "The resistivity times λ is 55.0 × 10⁻¹⁶ Ω m² in the ab plane and 30.8 along c, with a harmonic mean of 43.6."]}, "run_times": {"this_property": ["r²SCAN single point with band energies, 9 runs (18 atoms, 175 k-points): from 14 s (bands at 30 k-points) to 86 s (bands at 768 k-points) on 16 vCPUs (AMD EPYC), summing to 6.2 min.", "BoltzTraP2, band interpolation and Boltzmann transport, 5 runs (18 atoms, 8 bands): from 2 s (60 irreducible k-points) to 11 s (768 irreducible k-points) on 4 vCPUs (AMD EPYC), summing to 23 s.", "Together these used 1.7 vCPU-hours."]}}